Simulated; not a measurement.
{"formula": "ScTiPd2", "space_group": "Fm-3m", "property": "optical response and colour of a metal", "method": {"name": "r²SCAN", "program": "dft", "known_error": "In our tests on 21 metals, its reflectance near 633 nm missed the measured one by 4 percentage points in the median, but by 19 to 28 in copper, TiN and AuAl₂, and in an earlier test by 38 in VN."}, "notes": ["The spectrum is that of independent particles, without local fields or spin–orbit coupling. The free electrons' damping isn't calculated, but taken as 0.1 eV. The transitions between bands are smeared by 0.1 eV, and their lifetimes, which would smooth peaks and dips, are left out.", "A reflectance is a flat surface's at normal incidence, and the colour is that of its mirror reflection in daylight. They and ε are means over polarisations. The film is free-standing and has that mean ε, and the sunlight is AM1.5G. The sphere is far smaller than the wavelength, and a value for a range is a mean over photon energy. The dip is the lowest clear local minimum from 390 to 750 nm, and its place is only rough.", "These are the figures of the magnetic order that is given, and can change much with that order. The plasma energy and colour can be far off if the moments are false. Its magnetic order, with its orbitals, has less symmetry than the structure, and so adds to any difference between polarisations. Domains, or warmth, would average that part out.", "The lowest plasmon is taken as the first energy at which ε₁ rises through zero with an ε₂ under 2, or under 5 if that zero is sharp. The strongest peak of energy loss can lie far higher. Over 8 eV ε₁ often grazes zero, so the plasmon can be many eV wide, and another zero could have counted. Its energy hasn't been tested against measurement."], "caution": "The crystal's structure or ground state is in some doubt; see the notes after the results.", "values": {"unscreened_plasma_energy_of_free_electrons_eV": 3.79, "least_unscreened_plasma_energy_over_polarisations_eV": 3.69, "lowest_plasmon_eV": 10.92, "interband_onset_eV": null, "reflectance_percent": {"450 nm": 26, "550 nm": 36, "633 nm": 68, "650 nm": 71}, "permittivity_at_633_nm": {"ε1": -7.4, "ε2": 5.5}, "dip_in_reflectance": {"wavelength_nm": 480, "reflectance_percent": 25}, "interband_ε2": {"0.5 eV": 108, "0.75 eV": 38, "1 eV": 28, "1.25 eV": 22, "1.5 eV": 14, "2 eV": 4.9, "3 eV": 7.3, "5 eV": 13}, "plasmonic_quality_−ε1/ε2_at_633_nm": 1.3, "colour_CIELAB": {"L*": 71, "a*": 23, "b*": 21, "C*": 32}, "sunlight_absorbed_by_an_opaque_piece_percent": 38, "daylight_through_a_10_nm_film_percent": 62, "absorption_of_a_small_sphere_in_water_um2_per_um3": {"400 to 700 nm": 27, "700 to 1350 nm": 4.8}, "mean_interband_ε2_from_800_to_2500_nm": 34}, "structure": {"cell": {"a": 6.453}, "sites": [["Sc", "4a", 0, 0, 0], ["Ti", "4b", 0.5, 0.5, 0.5], ["Pd", "8c", 0.25, 0.25, 0.25]], "relaxed_in": "r²SCAN", "starting_structure": "a calculated one from the Alexandria database"}, "ground_state": {"method": "r²SCAN", "program": "dft", "energy_above_hull_meV_per_atom": 92, "magnetic_order": "antiferromagnetic"}, "notes_on_the_results": {"notes": ["The free electrons' plasma energy is 3.79 eV (3.8 at 45° from b, 3.8 at 35° from a and 3.7 at 55° from a). The mean ε₁ first rises through zero at 2.32 eV, but with an ε₂ of 4.3 that is too damped to count as a plasmon. With such a loss a zero counts only if its width is under a fifth of its energy, and this one's width is 0.59 eV. The lowest zero that is sharp, or has little loss, is the plasmon at 10.92 eV.", "Up to 8 eV, the mean ε₂ of the transitions between bands has a local peak of 19 at 4.4 eV. It is already over 1 at 0.3 eV, the lowest energy that is looked at, so no onset is given. A clear window, in which it stays under 1 just above the plasmon, is looked for only where the plasmon lies under 5 eV.", "Between 0.5 and 5 eV, a small sphere of it in water absorbs with its most prominent peak at 2.15 eV, where its cross-section for each volume is 55 μm² per μm³ and ε is −3.0 + 4.1i for the polarisation that absorbs most. The sphere's plasmon needs ε₁ near −3.5 and a small ε₂.", "From 7.75 eV to 7.87 eV, ε₁ is negative for one polarisation and positive for another. But to count as hyperbolic it has to be larger in size than ε₂ in both, and no such range is 0.05 eV wide. Within that stretch it comes nearest at 7.79 eV, where ε is −0.19 + 2.8i at 35° from b and 0.23 + 3.1i at 55° from a.", "The remaining notes are on the crystal's structure and ground state.", "DFT often gives a metal weak moments that the real one lacks, so this one's may not be real.", "In its magnetic order, a distortion strains the crystal by up to 0.6%, which is averaged out in the structure that is given."]}, "run_times": {"this_property": ["r²SCAN single point with independent-particle optics (8 atoms, 1,728 k-points, 141 bands, k·p interpolation between the k-points, spin-polarised): 2.9 min on 16 vCPUs (Intel Xeon)."]}}